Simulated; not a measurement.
{"formula": "MgCrCl4", "space_group": "C2/c", "property": "effective masses", "method": {"name": "r²SCAN+U+rVV10 without spin–orbit coupling or phonons, as the bare bands' conductivity masses, averaged over each edge's carriers at 300 K", "program": "The DFT code and BoltzTraP2 26.3.1"}, "notes": ["The layers lie in the bc plane.", "A carrier's mass is the harmonic mean over directions.", "The distance to the next band is the least at one k-point, among the states within 0.1 eV of the edge.", "The masses are averaged over magnetic domains.", "The moments are held in their order, which a real crystal may have lost at 300 K. Another order, even of nearly the same energy, can halve or double a heavy mass.", "Values are capped at 50 mₑ. A heavier mass is only rough, and the interpolation's noise can make it far too light.", "These masses can depend strongly on the U, and with the same U two codes differed by a quarter in one of our tests. Real carriers in such a crystal may hop as small polarons, which are left out.", "The remaining notes are on the crystal's structure and ground state.", "In our tests on five chlorides and bromides, the gap in r²SCAN with a U was up to 1.5 eV too narrow.", "r²SCAN+U+rVV10 can choose the wrong magnetic order, or give one to a crystal that really has none."], "caution": "Some of these results are doubtful; see the notes after them.", "structure": {"cell": {"a": 15.53, "b": 3.685, "c": 12.487, "beta": 131.54}, "sites": [["Mg", "4e", 0, 0.4595, 0.25], ["Cr", "4a", 0, 0, 0], ["Cl", "8f", 0.1153, 0.0394, 0.9324], ["Cl", "8f", 0.1213, 0.4291, 0.189]], "relaxed_in": "r²SCAN+U+rVV10 (U = 1 eV on Cr)", "starting_structure": "a calculated one from the Alexandria database"}, "values": {"electron_mass_mₑ": 8.3, "electron_masses_by_direction_mₑ": {"at 5° from c": 3.8, "along b": 13, "at 5° from the normal to the bc plane": 44}, "electron_mass_within_layers_mₑ": 5.9, "electron_density_of_states_mass_mₑ": 9.7, "effective_density_of_conduction_states_at_300_K_per_cm3": 7.6e+20, "distance_to_the_next_conduction_band_of_its_spin_eV": 0.0, "hole_mass_mₑ": 8.4, "hole_masses_by_direction_mₑ": {"along b": 5.0, "along c": 6.5, "normal to the bc plane": "over 50"}, "hole_mass_within_layers_mₑ": 5.7, "hole_density_of_states_mass_mₑ": 8.6, "effective_density_of_valence_states_at_300_K_per_cm3": 6.4e+20, "distance_to_the_next_valence_band_of_its_spin_eV": 0.0}, "ground_state": {"method": "r²SCAN+U+rVV10", "program": "dft", "energy_above_hull_meV_per_atom": 9, "magnetic_order": "antiferromagnetic"}, "notes_on_the_results": {"notes": ["Holes: 5.02 mₑ along b, 6.53 along c and 250 normal to the bc plane, with a harmonic mean of 8.42. Within the layers the mass runs from 5.02 mₑ along b to 6.53 along c, with a harmonic mean of 5.68. Their density-of-states mass, with all bands and valleys, is 8.62 mₑ. At the edge's own wavevector, the next band of its spin lies 0.12 eV lower. Among the states within 0.1 eV of the edge, that vertical distance falls to zero.", "The gap of these bands, 1.63 eV, is well under HSE06's, 3.33, but HSE06 can overstate the gaps of such compounds, so either may be the nearer.", "The magnetic cell is twice as large as the crystal's primitive cell. That folds the bands, so the next band can be the same one, brought from another wavevector."], "on_the_method": {"known_error": "We have no test on magnets or on bands as narrow as its electrons' and holes', whose masses depend strongly on the functional and the U, and whose real carriers often hop as small polarons."}}, "run_times": {"this_property": ["r²SCAN+U+rVV10 single point with band energies, 5 runs (24 atoms, 72 k-points, spin-polarised): from 53 s (bands at 21 k-points) to 2.6 min (bands at 320 k-points) on 16 vCPUs (Intel Xeon), summing to 9.1 min.", "BoltzTraP2, band interpolation and Boltzmann transport (24 atoms, 8 bands, 349 irreducible k-points): 4 s on 4 vCPUs (AMD EPYC).", "Together these used 2.4 vCPU-hours."]}}